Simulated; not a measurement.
{"formula": "MnCuAuGa", "space_group": "F-43m", "property": "magnetocrystalline anisotropy and orbital moments", "method": {"name": "r²SCAN with spin–orbit coupling, by second variation with a local stand-in for r²SCAN's exchange–correlation kernel in the spins' response", "program": "dft", "known_error": "We haven't tested its orbital moments against measurements."}, "notes": ["Orbital moments are means over a site's atoms, within atomic spheres, in second variation, and positive where parallel to the atom's spin.", "The finest k-mesh has 729 points, with 46 empty bands and a smearing of 0.1 eV.", "The remaining notes are on the crystal's structure and ground state.", "r²SCAN can give a metal moments that are too large, or that the real one lacks, and can choose the wrong order."], "values": {"anisotropy_constant_MJ_per_m3": null, "spin_magnetisation_T": 0.8, "orbital_moments_μB": {"spins along a": {"Mn": 0.003, "Cu": 0.003, "Au": 0.023}}}, "structure": {"cell": {"a": 6.184}, "sites": [["Mn", "4a", 0, 0, 0], ["Cu", "4c", 0.25, 0.25, 0.25], ["Au", "4d", 0.75, 0.75, 0.75], ["Ga", "4b", 0.5, 0.5, 0.5]], "relaxed_in": "r²SCAN", "starting_structure": "a calculated one from the Open Quantum Materials Database"}, "ground_state": {"method": "r²SCAN", "program": "dft", "energy_above_hull_meV_per_atom": 77, "magnetic_order": "ferromagnetic"}, "notes_on_the_results": {"notes": ["Spin–orbit coupling is added to the collinear state by second variation. In r²SCAN the spin moments within atomic spheres are Mn 4.00, Au 0.05, Ga −0.05 μB.", "The crystal and its order are cubic, so to second order in the coupling no direction is favoured. The fourth-order constant that is left isn't calculated. In a metal it is usually some hundredths of a MJ/m³, but can be much more where an atom has a large orbital moment."]}, "run_times": {"this_property": ["r²SCAN single point with force-theorem magnetic anisotropy (4 atoms, 9×9×9 k-mesh, spin-polarised): 15 s on 4 vCPUs (AMD EPYC)."]}}